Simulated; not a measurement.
{"formula": "C5H3Ag2N2O5V", "space_group": "P-1", "property": "magnetic ground state among collinear orders", "method": {"name": "r²SCAN+rVV10", "program": "dft", "known_error": "On insulators without a U in our tests, it told rightly whether a magnet has a net moment or is an antiferromagnet in 124 of 135, missed measured ordered moments by 0.4 μB on average, and gave an order to 9 of 22 that really have none. Its competing phases and elements may have used any of our builds. Put on one zero, their energies agreed within 0.13 meV per atom in nine of ten, but about one magnetic run in fifty ended in another state."}, "notes": ["r²SCAN+rVV10 puts Cu's and Ag's filled d levels too high, so such a compound's gap is typically 0.6 to 1.1 eV too narrow, and can close."], "structure": {"cell": {"a": 3.495, "b": 11.867, "c": 18.953, "alpha": 88.36, "beta": 86.56, "gamma": 86.93}, "sites": [["Ag", "2i", 0.1204, 0.3389, 0.002], ["Ag", "2i", 0.1135, 0.7483, 0.6465], ["Ag", "2i", 0.2896, 0.2727, 0.8598], ["Ag", "2i", 0.3176, 0.8585, 0.5143], ["V", "2i", 0.245, 0.9229, 0.0507], ["V", "2i", 0.2767, 0.4347, 0.4452], ["C", "2i", 0.1854, 0.5045, 0.1321], ["C", "2i", 0.2208, 0.007, 0.3675], ["C", "2i", 0.2367, 0.3002, 0.6946], ["C", "2i", 0.3129, 0.2771, 0.6235], ["C", "2i", 0.3284, 0.8072, 0.7996], ["C", "2i", 0.3688, 0.3925, 0.1549], ["C", "2i", 0.4226, 0.8965, 0.3467], ["C", "2i", 0.4533, 0.7917, 0.8676], ["C", "2i", 0.5046, 0.8745, 0.2755], ["C", "2i", 0.4997, 0.378, 0.2227], ["O", "2i", 0.0194, 0.5075, 0.075], ["O", "2i", 0.1026, 0.0691, 0.3183], ["O", "2i", 0.1825, 0.027, 0.4328], ["O", "2i", 0.2023, 0.5844, 0.1735], ["O", "2i", 0.2035, 0.9687, 0.13], ["O", "2i", 0.2343, 0.5578, 0.519], ["O", "2i", 0.2452, 0.0621, 0.9846], ["O", "2i", 0.2901, 0.4972, 0.3687], ["O", "2i", 0.2706, 0.7786, 0.055], ["O", "2i", 0.312, 0.2922, 0.4329], ["N", "2i", 0.3277, 0.224, 0.7449], ["N", "2i", 0.3498, 0.7218, 0.7547], ["N", "2i", 0.3946, 0.3072, 0.1097], ["N", "2i", 0.4846, 0.1797, 0.6028], ["H", "2i", 0.0994, 0.38, 0.7109], ["H", "2i", 0.2059, 0.8878, 0.7814], ["H", "2i", 0.2323, 0.3386, 0.5831], ["H", "2i", 0.434, 0.8612, 0.9036], ["H", "2i", 0.4286, 0.9357, 0.2346], ["H", "2i", 0.4772, 0.4467, 0.2594]], "relaxed_in": "r²SCAN+rVV10", "starting_structure": "a measured one from the Crystallography Open Database"}, "values": {"magnetic_order": "none", "kind_of_order_is_decided_in_this_method": true, "net_moment_μB_per_formula_unit": 0.0}, "ground_state": {"method": "r²SCAN+rVV10", "program": "dft", "energy_above_hull_meV_per_atom": 246}, "notes_on_the_results": {"notes": ["No moments survive from a start with parallel spins."]}}